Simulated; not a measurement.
{"formula": "C6H8N12Zn", "space_group": "P-1", "property": "spin–orbit splittings at the band edges", "method": {"name": "r²SCAN with spin–orbit coupling", "program": "dft", "known_error": "In our tests on 11 semiconductors with no atom heavier than tellurium, r²SCAN's split-off energies were typically 5% under the measured ones (in Carrier and Wei, arXiv:cond-mat/0403409), while its gaps are usually too narrow, and its spin splittings have had only one test against measurement (Sakano et al., arXiv:1205.3005)."}, "notes": ["The bands, and so the gap, were made self-consistent with spin–orbit coupling, with no atom moved.", "The crystal has an inversion, which with time reversal keeps every level twofold, so no band's spins are split.", "Coordinates of k are in the reciprocal axes of the conventional cell.", "The remaining notes are on the crystal's structure and ground state.", "r²SCAN makes azides too stable beside N₂. So an azide can seem stable though the real one would release energy by giving off N₂.", "The gap in r²SCAN+rVV10 is typically 20 to 30% too narrow, by our tests."], "structure": {"cell": {"a": 7.409, "b": 8.668, "c": 9.146, "alpha": 95.71, "beta": 104.56, "gamma": 101.75}, "sites": [["Zn", "2i", 0.1441, 0.1675, 0.4623], ["C", "2i", 0.141, 0.9009, 0.2171], ["C", "2i", 0.1478, 0.7345, 0.979], ["C", "2i", 0.2505, 0.1272, 0.1621], ["C", "2i", 0.3391, 0.7054, 0.9657], ["C", "2i", 0.4065, 0.2005, 0.7844], ["C", "2i", 0.4588, 0.4143, 0.6907], ["N", "2i", 0.0088, 0.4347, 0.7033], ["N", "2i", 0.0761, 0.4724, 0.3413], ["N", "2i", 0.1324, 0.9144, 0.5518], ["N", "2i", 0.1666, 0.3789, 0.3813], ["N", "2i", 0.1875, 0.056, 0.2718], ["N", "2i", 0.1748, 0.8816, 0.081], ["N", "2i", 0.2506, 0.8362, 0.5675], ["N", "2i", 0.2454, 0.0249, 0.0436], ["N", "2i", 0.3495, 0.2621, 0.6583], ["N", "2i", 0.3686, 0.7663, 0.5828], ["N", "2i", 0.4204, 0.5511, 0.1713], ["N", "2i", 0.4573, 0.6883, 0.1127], ["H", "2i", 0.0595, 0.7432, 0.8666], ["H", "2i", 0.0841, 0.8024, 0.2697], ["H", "2i", 0.0714, 0.6386, 0.0253], ["H", "2i", 0.2984, 0.2549, 0.171], ["H", "2i", 0.3129, 0.5965, 0.8853], ["H", "2i", 0.3499, 0.0827, 0.8055], ["H", "2i", 0.4183, 0.8051, 0.926], ["H", "2i", 0.4448, 0.499, 0.6124]], "relaxed_in": "r²SCAN+rVV10", "starting_structure": "a measured one from the Crystallography Open Database"}, "values": {"r²SCAN_gap_without_the_coupling_eV": 3.51, "r²SCAN_gap_with_the_coupling_eV": 3.51, "valence_top_at": "zone-boundary point k = (0.5, 0, 0)", "conduction_bottom_at": "near k = (0.25, −0.17, 0.25)", "valence_spin_splitting_meV": 0, "valence_spin_splitting_coefficient_α_eV_Å": 0, "conduction_spin_splitting_meV": 0, "conduction_spin_splitting_coefficient_α_eV_Å": 0}, "ground_state": {"method": "r²SCAN+rVV10", "program": "dft", "energy_above_hull_meV_per_atom": 282, "magnetic_order": "none"}, "notes_on_the_results": {"notes": ["Without the coupling, neither edge is a threefold level that lies clear of the other bands, so no split-off energy is given."]}, "run_times": {"this_property": ["r²SCAN single point, 2 runs (54 atoms): 15 s (18 k-points) and 43 s (80 k-points) on 16 vCPUs (Intel Xeon).", "r²SCAN single point with band energies, 3 runs (54 atoms, 18 k-points): from 27 s (bands at 60 k-points) to 37 s (bands at 78 k-points) on 16 vCPUs (Intel Xeon), summing to 96 s.", "r²SCAN+SOC single point with band energies (54 atoms, 18 k-points, with a search for the band edges over many further k-points): 19 s on 16 vCPUs (AMD EPYC).", "Together these used 46 vCPU-minutes."]}}